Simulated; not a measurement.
{"formula": "Zr2Co2Ga", "space_group": "C2/c", "property": "altermagnetism and spin splitting", "method": {"name": "r²SCAN", "program": "The DFT code and BoltzTraP2 26.3.1", "known_error": "Its classing of a given order agreed with a second analysis for all 137 antiferromagnets in our tests, and r²SCAN overstated the largest splitting by 40% in the one metal that we set against photoemission (Yang et al., arXiv:2405.12575)."}, "notes": ["The remaining notes are on the crystal's structure and ground state.", "r²SCAN puts the magnetic metals Cr, Fe and Co too low in energy beside many of their compounds, so one that has been made can seem unstable, most of all where that element is among its competing phases.", "r²SCAN can give a metal moments that are too large, or that the real one lacks, and can choose the wrong order."], "structure": {"cell": {"a": 8.872, "b": 5.014, "c": 7.438, "beta": 105.16}, "sites": [["Zr", "8f", 0.1453, 0.1609, 0.1447], ["Co", "8f", 0.1421, 0.354, 0.5057], ["Ga", "4e", 0, 0.6607, 0.25]], "relaxed_in": "r²SCAN", "starting_structure": "a calculated one from the Alexandria database"}, "values": {"is_altermagnet": true, "largest_spin_moment_within_a_sphere_μB": 0.95, "wave_type": "d", "mean_splitting_in_the_top_1_eV_of_filled_states_eV": 0.086, "mean_splitting_in_the_bottom_1_eV_of_empty_states_eV": 0.068, "largest_splitting_in_those_filled_states_eV": 0.369, "largest_spin_polarisation_of_a_current_percent": 8, "is_clearly_below_other_sorts_of_order": null, "best_other_order_less_best_altermagnet_meV_per_magnetic_atom": 7.7}, "ground_state": {"method": "r²SCAN", "program": "dft", "energy_above_hull_meV_per_atom": 54, "magnetic_order": "antiferromagnetic"}, "notes_on_the_results": {"notes": ["In the calculated order, spins are parallel out to 2.90 Å, and opposed in all of the Co–Co pairs at 3.98 Å and in all at 4.00 Å. The real crystal's pattern can be another.", "It is an altermagnet, of d-wave type. No translation or inversion takes one spin's atoms to the other's, but a twofold rotation does. So the two spins' bands are split, with a sign that changes across two surfaces through Γ. Of the orders that were searched, the best that isn't an altermagnet lies 9.1 meV per Co higher. That compares the best order of each sort on the structure and k-points of the search's rougher runs, and so leaves out what each gains by relaxing. An order that alternates from cell to cell is no altermagnet. For each of the 5 distinct ways to double the cell, the one that is most like this order was also run, with no atom moved from this order's own relaxed structure. The lowest of those, which alternates across the (001) planes, lies 7.7 meV per Co higher. The energy that is given for the best other order counts the lowest of the doubled cells too.", "The splittings leave out spin–orbit coupling, and are between each band and the same band of the other spin at its k-point. A mean splitting is over a mesh of 1,009 k-points that is skewed to keep off the planes where symmetry allows no splitting. The largest splitting found in the top 1 eV of the filled states is 0.37 eV, between −0.65 and −0.28 eV from the Fermi level, at a point near k = (0.62, 0.19, −0.12). Bands are paired in order of energy, which understates a splitting where they cross. By BoltzTraP2, at 300 K and with one relaxation time for both spins, a current is polarised by up to 8%, one way roughly along [1 2 0] and the other way roughly along [1 −2 0]. Here k is in the reciprocal axes of the conventional cell."]}, "run_times": {"this_property": ["r²SCAN single point with band energies (10 atoms, 576 k-points, bands at 504 k-points, spin-polarised): 93 s on 16 vCPUs (Intel Xeon).", "BoltzTraP2, band interpolation and Boltzmann transport for one spin (10 atoms, 8 bands, 642 irreducible k-points): 4 s on 16 vCPUs (AMD EPYC).", "r²SCAN single point, 6 runs (spin-polarised): from 14 s (10 atoms, 240 k-points) to 61 s (20 atoms, 120 k-points) on 16 vCPUs, summing to 3.6 min.", "Together these used 84 vCPU-minutes."]}}